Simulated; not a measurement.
{"formula": "Ti2Ir2BiAs", "space_group": "Pm", "property": "point defect", "of": {"defect": "Ge on As's site", "site": ["As", "1a", 0.9938, 0, 0.5134]}, "method": {"name": "r²SCAN supercell at one k-point, searched from several starting structures in PBEsol, corrected for its size, and set against HSE06's band edges", "program": "VASP 6.6.1, with our DFT code for the band edges and the permittivity, and pydefect 0.10.1 for the correction", "known_error": "Twenty-four acceptors' levels were 0.26 eV from measured ones on average, and mostly too deep; formation energies were 0.5 eV off for Schottky and Frenkel pairs, nearly all in halides, and a like calculation of neutral oxygen vacancies was 0.8 eV off."}, "notes": ["This method can miss carriers that trap themselves on low-spin Co in its oxides, so it may miss one on Ir here, and a shallow level may in truth be deep.", "Only the nearest neighbours are listed, so longer bonds may be left out.", "The remaining notes are on the crystal's structure and ground state.", "With spin–orbit coupling a gap in r²SCAN is usually too narrow, so it needn't be nearer the real one than the gap without."], "caution": "Some of these results are doubtful; see the notes after them.", "values": {"host_band_gap_eV": 1.24, "stable_charges": [0, -1], "transition_levels": [{"charges": "0/-1", "above_valence_band_eV": 0.01, "below_conduction_band_eV": 1.23, "kind": "shallow acceptor"}], "formation_energy_with_fermi_level_at_valence_band_top_eV": {"0": 0.03, "-1": 0.04}, "formation_energy_with_fermi_level_in_mid_gap_eV": -0.58, "growth_for_these_energies": {"favours_the_defect": "most", "chemical_potentials_from_elements_at_0_K_eV": {"Ge": -0.41, "As": -0.99}, "in_equilibrium_with": ["the phases into which the crystal would decompose, in its place", "solid TiIrAs (structure by analogy)", "solid TiIrGe from the Materials Project"]}}, "structure": {"cell": {"a": 10.539, "b": 4.289, "c": 10.606, "beta": 109.55}, "sites": [["Ti", "1a", 0, 0, 0], ["Ti", "1a", 0.2403, 0, 0.7553], ["Ti", "1a", 0.489, 0, 0.5099], ["Ti", "1a", 0.748, 0, 0.2739], ["Ti", "1b", 0.1194, 0.5, 0.3985], ["Ti", "1b", 0.3729, 0.5, 0.1353], ["Ti", "1b", 0.6128, 0.5, 0.8787], ["Ti", "1b", 0.8736, 0.5, 0.635], ["Ir", "1a", 0.0018, 0, 0.7563], ["Ir", "1a", 0.238, 0, 0.5174], ["Ir", "1a", 0.5071, 0, 0.2729], ["Ir", "1a", 0.7437, 0, 0.0078], ["Ir", "1b", 0.1239, 0.5, 0.1172], ["Ir", "1b", 0.3595, 0.5, 0.8732], ["Ir", "1b", 0.604, 0.5, 0.6242], ["Ir", "1b", 0.8728, 0.5, 0.4009], ["Bi", "1a", 0.2441, 0, 0.2622], ["Bi", "1a", 0.4926, 0, 0.0118], ["Bi", "1a", 0.7433, 0, 0.7555], ["Bi", "1b", 0.8746, 0.5, 0.1407], ["As", "1a", 0.9938, 0, 0.5134], ["As", "1b", 0.1202, 0.5, 0.8783], ["As", "1b", 0.3651, 0.5, 0.6342], ["As", "1b", 0.6203, 0.5, 0.39]], "relaxed_in": "r²SCAN", "starting_structure": "a calculated one from the Open Quantum Materials Database"}, "ground_state": {"method": "r²SCAN", "program": "our DFT code", "energy_above_hull_meV_per_atom": 69, "magnetic_order": "none"}, "notes_on_the_results": {"notes": ["Charges from +1 to −1 were calculated, in a supercell of 72 atoms whose images lie 10.5 Å apart. There, at one mean-value k-point, away from Γ, VASP relaxed ten defect structures with PBEsol, and then, with r²SCAN, the best at each charge that the defect held. A relaxation stops, often at its first step in the second functional, once it is predicted to gain under 4 meV more in the first or 8 meV in the second, and that gain is counted. One that runs out of steps may have up to 50 meV left. The size correction (after Kumagai and Oba) uses a static permittivity of 27. Of three sites it is on the one that is lowest at a charge of −1, by 0.08 and 0.10 eV in PBEsol. Its other charges were started only there, and on another site its levels may differ. Of the four sites that As has, only three were calculated.", "Aligned by the mean electrostatic potential, HSE06's valence-band top lies 0.22 eV below r²SCAN's, and its conduction-band bottom 0.18 eV above r²SCAN's, whose gap is 0.85 eV with the supercell's settings. These values leave out spin–orbit coupling, which narrows the ground state's gap by 0.12 eV. Unless it is said below, a deep level stays put while those edges move, so its depth changes by that edge's shift.", "The level (0/−1) is shallow: no deeper state of its hole was found by a search that began in PBEsol, and a hydrogen-like model with a calculated band mass of 0.58 free-electron masses binds it by roughly 0.011 eV.", "At a charge of −1, it has 4 Ir at 2.58 Å and 6 Ti at 2.94 to 2.97 Å, where As had 4 Ir at 2.55 to 2.58 Å and 6 Ti at 2.96 to 2.99 Å.", "These energies put the crystal 69 meV per atom above its competing phases of other formulas, so it is taken as level with them, which narrows the chemical potentials' range or fixes them.", "With the Fermi level less than 1.21 eV below the conduction-band bottom its energy is below zero, so it would form until it had pushed the Fermi level back. No growth is in equilibrium with so unstable a crystal. Its own atoms' chemical potentials are on average 0.07 eV higher than those that are used, and one element's may be many times that, which would shift the formation energies, but not the levels.", "The remaining notes are on the crystal's structure and ground state.", "The ground state's band edges weren't searched for again with spin–orbit coupling, so its gap with that may be too wide.", "Spin–orbit coupling narrows the gap in r²SCAN little, if at all. In our tests on such compounds of Pb, Bi or Po, that gap was typically 20 to 30% narrower than HSE06's, which may itself be too wide."]}, "run_times": {"this_property": ["Our DFT code, r²SCAN single point (24 atoms, 24 k-points): 58 s on 4 vCPUs (Intel Xeon).", "Our DFT code, HSE06 single point with band energies (24 atoms, 48 k-points, bands at 1 k-point): 7.2 min on 32 vCPUs (Intel Xeon).", "Our DFT code, r²SCAN single point with band energies (24 atoms, 48 k-points, bands at 4 k-points): 12 s on 16 vCPUs (AMD EPYC).", "Our DFT code, r²SCAN DFPT Γ-point phonons, permittivity and Born charges with their ground state (24 atoms, 63 k-points, 250-point k-mesh for the density and further k-points of its own for the field's response): 12 min on 16 vCPUs (AMD EPYC).", "pydefect, finite-size charge corrections, 9 runs: 2 to 3 s each on 4 vCPUs (AMD EPYC), summing to 26 s.", "Its runs, timed or not, include those on the perfect crystal, and any on an element, but not those behind its hull of competing phases."]}}